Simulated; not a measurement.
{"formula": "Ge3TeSe2", "space_group": "P2_1/m", "property": "effective masses", "method": {"name": "r²SCAN+rVV10 without spin–orbit coupling or phonons, as the bare bands' conductivity masses, averaged over each edge's carriers at 300 K", "program": "The DFT code and BoltzTraP2 26.3.1", "known_error": "In our tests against HSE06 with spin–orbit coupling, r²SCAN's mean masses were 8% off for the electrons of 12 semiconductors and 13% off for the holes of nine, which were mostly too light."}, "notes": ["A carrier's mass is the harmonic mean over directions.", "The distance to the next band is the least at one k-point, among the states within 0.1 eV of the edge.", "Spin–orbit coupling on its heavy atoms can change the masses markedly.", "Coordinates of k are in the reciprocal axes of the conventional cell."], "caution": "The crystal's structure or ground state is in some doubt; see the notes after the results.", "values": {"electron_mass_mₑ": 0.24, "electron_masses_by_direction_mₑ": {"along b": 0.17, "at 2° from a": 0.23, "at 2° from the normal to the ab plane": 0.4}, "electron_density_of_states_mass_mₑ": 0.49, "effective_density_of_conduction_states_at_300_K_per_cm3": 8.6e+18, "conduction_bottom_at": "near k = (0.35, 0, 0.37)", "distance_to_the_next_conduction_band_eV": 0.31, "hole_mass_mₑ": 0.67, "hole_masses_by_direction_mₑ": {"along a": 0.36, "along b": 0.66, "normal to the ab plane": 8.9}, "hole_density_of_states_mass_mₑ": 1.0, "effective_density_of_valence_states_at_300_K_per_cm3": 2.5e+19, "valence_top_at": "zone-boundary point k = (0, 0, 0.5)", "distance_to_the_next_valence_band_eV": 0.36}, "structure": {"cell": {"a": 6.045, "b": 3.93, "c": 12.611, "beta": 96.72}, "sites": [["Ge", "2e", 0.1502, 0.25, 0.156], ["Ge", "2e", 0.2141, 0.25, 0.5104], ["Ge", "2e", 0.3569, 0.25, 0.838], ["Te", "2e", 0.5564, 0.25, 0.3721], ["Se", "2e", 0.7632, 0.25, 0.0467], ["Se", "2e", 0.9708, 0.25, 0.7276]], "relaxed_in": "r²SCAN+rVV10", "starting_structure": "a calculated one from the Alexandria database"}, "ground_state": {"method": "r²SCAN+rVV10", "program": "dft", "energy_above_hull_meV_per_atom": 76, "magnetic_order": "none"}, "notes_on_the_results": {"notes": ["The remaining notes are on the crystal's structure and ground state.", "The crystal's relaxation moved far from the starting structure.", "Another structure of this formula, one from OQMD in space group P3m1, lies 21 meV per atom below the crystal.", "In r²SCAN+rVV10, a gap as narrow as this crystal's is often half the real one, or less."]}, "run_times": {"this_property": ["r²SCAN+rVV10 single point with band energies, 6 runs (12 atoms, 80 k-points): from 13 s (bands at 60 k-points) to 49 s (bands at 320 k-points) on 16 vCPUs, summing to 2.3 min.", "r²SCAN+rVV10 single point with band energies (12 atoms, 80 k-points, bands at 1 k-point): 24 s on 4 vCPUs (AMD EPYC).", "BoltzTraP2, band interpolation and Boltzmann transport (12 atoms, 4 bands, 665 irreducible k-points): 32 s on 4 vCPUs (AMD EPYC).", "Together these used 41 vCPU-minutes."]}}